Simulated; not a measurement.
{"conductor": "MoP (WC type)", "boundary": "(42-63) twin boundary", "disorientation_deg": 64, "series": ["The resistance of grain boundaries in MoP (WC type): twins by 180° about the boundary's normal", "The resistance of the (42-63) twin boundary in WC type conductors"], "method": "Landauer transmission at zero bias between two semi-infinite perfect crystals, from plane-wave PAW DFT in our DFT code, in r²SCAN, PBEsol and LAK (the meta-GGA of Lebeda, Aschebrock and Kümmel), all on one structure. The junction's potential comes from a slab of 204 atoms, with about 15 Å or more of each crystal, k-points that span 57 Å or more, Fermi–Dirac occupations at 300 K and no search for lower electronic states. Each crystal's potential comes from a bulk run of its own. The plane waves fade out smoothly around 450 eV in r²SCAN, 300 eV in PBEsol and 570 eV in LAK. The conductance per area, G, is averaged over the electrons' energies at 300 K, with the atoms at rest, and is summed over 341 inequivalent k-points in r²SCAN, which the program refined. With G₁ and G₂ the perfect crystals' ballistic conductances, the specific resistance is 1/G − (1/G₁ + 1/G₂)/2, a formula that takes the arriving electrons' directions to be randomised. 1 fΩ m² is 10⁻¹⁵ Ω m². In r²SCAN, PBEsol and LAK we left out the program's second self-consistent run, at 300 K and on refined k-points.", "structure_found_by": "The clean boundary is flat, ordered and at 0 K. 1,572 trials on interatomic potentials, ranked by the learned potential PET-MAD, proposed its forms, at the crystal's own composition. r²SCAN relaxed the best in a periodic bicrystal, whose boundaries are about 12 Å apart, and this is the lowest that ended soundly, or the simplest that ties with it. It was then set between two perfect crystals at r²SCAN's lattice, which were held at the offset of that bicrystal's grains, and r²SCAN relaxed the 18 Å between them again, in a slab with about 7 Å or more of each.", "tests": "On 15 ordered grain boundaries in 11 conductors, 25 Å of each crystal in the slab changed the resistance by at most 0.5%. Relaxing a region about 10 Å thicker around each of those boundaries changed its resistance by at most 2%. As a second code, SIESTA with TBtrans repeated 200 of our smaller ordered boundaries in PBEsol, on the same structures and by the same formula. Of those, 95 had a guest, and 183 were drawn at random. It gave no result on 2 more. Our DFT code's whole resistance differed from SIESTA's by a median 1.3%, and by at most 20%.", "lab_check": "We found no usable measurement of the resistance of a boundary or fault in such a compound. On elemental metals' clean boundaries this method missed its lab check, as in earlier studies, since real polycrystals resisted up to several times as much.", "results": {"r²SCAN": {"specific_resistance_fOhm_m2": 2.61, "conductance_per_fOhm_m2": 0.2401, "perfect_crystal's_ballistic_conductance_per_fOhm_m2": 0.643, "percent_of_channels_reflected": 62.7, "program's_estimate_of_the_k_sum's_error_in_the_conductance_percent": 0.8}, "PBEsol": {"specific_resistance_fOhm_m2": 2.45, "conductance_per_fOhm_m2": 0.2522, "perfect_crystal's_ballistic_conductance_per_fOhm_m2": 0.661, "percent_of_channels_reflected": 61.8, "program's_estimate_of_the_k_sum's_error_in_the_conductance_percent": 0.8}, "LAK": {"specific_resistance_fOhm_m2": 2.77, "conductance_per_fOhm_m2": 0.2292, "perfect_crystal's_ballistic_conductance_per_fOhm_m2": 0.628, "percent_of_channels_reflected": 63.5, "program's_estimate_of_the_k_sum's_error_in_the_conductance_percent": 0.8}}, "range_across_methods_as_percent_of_their_mean": 12.3, "resistivity_that_one_such_boundary_across_a_line_every_10_nm_would_add_uOhm_cm": {"r²SCAN": 26.1, "PBEsol": 24.5, "LAK": 27.7}, "copper_calculated_likewise": {"boundary": "Σ5 (210)[001] symmetric tilt boundary", "specific_resistance_fOhm_m2": {"r²SCAN": 0.142, "PBEsol": 0.14, "LAK": 0.146}, "this_boundary's_over_that": {"r²SCAN": 18, "PBEsol": 18, "LAK": 19}}, "the_boundary": {"about": "In r²SCAN, for the clean boundary in the periodic bicrystal. A bond joins unlike atoms within 3.07 Å. An atom is disturbed if its neighbours lie, as a root mean square, over a tenth of the shortest bond from their places in either grain.", "lattice_constants_A": [3.235, 3.235, 3.181], "energy_J_m2": 1.934, "excess_volume_A3_per_A2": 0.28, "repeat's_area_A2": 60.9, "the_boundary's_plane_is": "no mirror or glide plane", "disturbed_atoms_per_nm2": 39.4, "net_bonds_missing_per_nm2": 13.1, "shortest_distances_A": {"bicrystal": {"Mo–Mo": 2.76, "Mo–P": 2.34, "P–P": 2.22}, "bulk": {"Mo–Mo": 3.18, "Mo–P": 2.45, "P–P": 3.18}}}, "its_electrons": {"method": "r²SCAN", "percent_reflected_at_0.15_eV_below_the_Fermi_level_at_it_and_0.15_eV_above": [65, 62, 62], "least_and_most_Bader_charge_e": {"between_the_crystals": {"Mo": [0.65, 0.83], "P": [-0.87, -0.56]}, "in_the_lower_crystal": {"Mo": 0.81, "P": -0.81}}}, "structure": {"repeat_in_the_plane_A": [[7.1379, 0.0, 0.0], [0.7332, 8.5282, 0.0]], "lower_crystal": {"fills_the_heights_below_A": 2.991, "vectors_A": [[-7.1379, 0.0, 0.0], [-0.7332, -8.5282, 0.0], [-3.5689, -2.7615, 0.4737]], "atoms_A": [["Mo", 6.872, 6.202, 6.031], ["P", 6.188, 7.489, 8.005]]}, "atoms_between_A": [["Mo", 5.407, 5.716, 3.191], ["P", 3.256, 0.993, 3.266], ["Mo", 1.838, 2.957, 3.664], ["P", 7.561, 6.76, 3.737], ["Mo", 5.404, 0.196, 4.135], ["P", 3.989, 3.998, 4.216], ["Mo", 2.573, 5.96, 4.613], ["P", 0.418, 1.238, 4.687], ["Mo", 6.135, 3.199, 5.082], ["P", 4.72, 7.004, 5.167], ["Mo", 2.568, 0.44, 5.561], ["P", 1.15, 4.236, 5.64], ["Mo", 6.874, 6.204, 6.019], ["P", 4.72, 1.473, 6.116], ["Mo", 3.308, 3.439, 6.506], ["P", 1.895, 7.247, 6.588], ["Mo", 6.873, 0.689, 6.975], ["P", 5.459, 4.488, 7.065], ["Mo", 4.053, 6.453, 7.46], ["P", 1.887, 1.726, 7.536], ["Mo", 0.459, 3.697, 7.926], ["P", 6.213, 7.488, 7.99], ["Mo", 4.039, 0.916, 8.412], ["P", 2.61, 4.736, 8.444], ["Mo", 1.221, 6.683, 8.87], ["P", 6.161, 1.974, 8.943], ["Mo", 4.717, 3.936, 9.352], ["P", 3.363, 7.741, 9.465], ["Mo", 1.162, 1.144, 9.786], ["P", 6.892, 4.995, 9.974], ["Mo", 5.556, 6.922, 10.28], ["P", 3.293, 2.187, 10.385], ["Mo", 1.86, 4.23, 10.65], ["P", 7.683, 7.919, 10.874], ["Mo", 5.46, 1.352, 11.189], ["P", 3.956, 5.264, 11.297], ["P", 0.237, 2.694, 11.604], ["Mo", 2.628, 7.163, 11.665], ["P", 5.743, 7.884, 12.529], ["Mo", 3.941, 3.226, 12.531], ["Mo", 7.388, 6.102, 12.893], ["P", 1.839, 2.259, 13.077], ["P", 5.331, 5.005, 13.473], ["Mo", 3.115, 0.297, 13.579], ["P", 1.72, 7.757, 13.93], ["Mo", 6.757, 3.084, 13.946], ["Mo", 3.183, 5.832, 14.369], ["P", 4.653, 2.005, 14.493], ["P", 1.056, 4.807, 14.856], ["Mo", 6.001, 0.033, 14.862], ["Mo", 2.476, 2.836, 15.331], ["P", 4.589, 7.493, 15.435], ["Mo", 6.051, 5.563, 15.763], ["P", 0.299, 1.749, 15.864], ["Mo", 2.46, 8.318, 16.262], ["P", 3.909, 4.54, 16.339], ["Mo", 5.298, 2.568, 16.761], ["P", 7.447, 7.3, 16.813], ["Mo", 1.742, 5.343, 17.188], ["P", 3.144, 1.52, 17.292], ["Mo", 5.302, 8.089, 17.693], ["P", 6.734, 4.298, 17.751], ["Mo", 0.996, 2.322, 18.157], ["P", 3.147, 7.057, 18.24], ["Mo", 4.569, 5.089, 18.632], ["P", 5.988, 1.283, 18.72], ["Mo", 0.995, 7.848, 19.109], ["P", 2.413, 4.05, 19.172], ["Mo", 3.832, 2.081, 19.581], ["P", 5.984, 6.805, 19.659], ["Mo", 7.403, 4.843, 20.052], ["P", 1.679, 1.041, 20.132], ["Mo", 3.833, 7.607, 20.527], ["P", 5.251, 3.801, 20.603], ["Mo", 6.668, 1.841, 21.004], ["P", 1.683, 6.56, 21.081]], "upper_crystal": {"fills_the_heights_above_A": 21.276, "vectors_A": [[7.1379, 0.0, 0.0], [0.7332, 8.5282, 0.0], [3.5689, 2.7615, 0.4737]], "atoms_A": [["Mo", 0.999, 2.326, 18.157], ["P", 1.683, 1.04, 20.131]]}}, "run_times": ["r²SCAN relaxation between two leads, in our DFT code (136 atoms): 15 s on one H100.", "r²SCAN transmission in our DFT code (204 atoms): 201 s on one H100.", "PBEsol transmission in our DFT code (204 atoms): 146 s on one H100.", "LAK transmission in our DFT code (204 atoms): 230 s on one H100."]}